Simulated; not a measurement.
{"fragment": "CH2CHC", "formula": "C3H3", "face": "D0₂₃-ZrAl₃(110)", "about": "Part of a network of reactions for the thermal atomic layer deposition of ZrAl3 on itself. The slab was cut from the crystal at rev-vdW-DF2's lattice (a = 4.007, c = 17.296 Å), and is 8.6 Å thick, with its lowest 57% of atoms held and Al outermost. In rev-vdW-DF2 it had the lowest surface energy of 26 endings of 5 low-index faces that aren't polar, each in its smallest cell, at chemical potentials midway between those of the film's equilibria with its two neighbouring solids. In rev-vdW-DF2's tests of this slab with Cl, CO and an adatom, a finer k-mesh than the energies' moved an energy of adsorption by up to 0.03 eV (1.9%), a wider cell (where the site was the same) by 0.01 eV (0.7%), and more held layers by 0.05 eV (3.6%), where the percentages are of those energies' mean size. The film is taken to be this form of the crystal, though it may grow in another, or be amorphous.", "method": "Plane-wave PAW DFT. rev-vdW-DF2 made the structures and vibrations, from starts that learned potentials proposed, and r²SCAN+rVV10, optB88-vdW and RPBE are single points on those structures. optB88-vdW is close kin to rev-vdW-DF2, so their agreement shows little, and RPBE has no dispersion, so it binds large fragments too weakly. A star marks what is adsorbed. Each fragment is alone in its cell on a clean face, where a film that grows is crowded and rough. Energies are electronic, with no zero-point energy unless they say so. The slab is Al66Zr18, with its lowest 48 atoms held, in a cell of 1.47 nm² by 25 Å, with a dipole correction. Its k-mesh is 2×2 shifted for structures and 3×3 shifted for energies, which are extrapolated from a Gaussian smearing of 0.2 eV. Each energy had a search for lower electronic states. rev-vdW-DF2's also tested for a magnet, and the other methods have spin only where it found one. Free molecules and solids were relaxed in rev-vdW-DF2 too, in cells and meshes of their own, and each method has one cutoff for them and the slab. Atoms count as bonded within 1.22 times the sum of their covalent radii plus 0.1 Å, and hollows of different stacking aren't told apart. Wavenumbers are with the slab held still, so by the reduced mass the stretch of a bond to one of its atoms is too low, by up to about half where that atom is much the lighter.", "search": "The learned potential PET-MAD relaxed 112 starts, which were made by docking it at random sites. It then tried 64 changes to the lowest. Another learned potential relaxed 144 more starts. DFT relaxed 2 of the proposed structures.", "known_errors": ["Against 9 binding energies of H, O and small molecules on Ru, Rh and Ir, derived from measurements, the mean absolute error was 0.33 eV (29% of the mean size) in rev-vdW-DF2, 0.49 (43%) in r²SCAN+rVV10, 0.33 (29%) in optB88-vdW and 0.29 (25%) in RPBE. In rev-vdW-DF2, all of them were too strong. RPBE's error is mostly that of NH₃ and two alkanes, which it binds too weakly or not at all. In rev-vdW-DF2, 7 differences between them of over 0.2 eV (0.61 on average) were 25% off, and 100% had the right sign. So rev-vdW-DF2 missed our pass mark (0.2 eV and 25%, with differences under 50% off and 85% right in sign). Trends between faces are barely tested. No measured case had a halogen, a precursor or a large ligand, or was on Mo or a compound.", "A random 75 early fragments were searched again, about three times as hard and from another seed. In rev-vdW-DF2 that found a state over 0.1 eV lower (3% of a mean formation energy) in 6 of them, by at most 0.8 eV. The larger ones among them had had about 50 to 65 starts on PET-MAD, where later ones have 112."], "first_starts_that_became_something_else_on_PET-MAD": {"cyclo[CCH2CH]*": 6}, "formation_energy_eV": {"reaction": "3 CH4(g) → CH2CHC* + 4.5 H2(g)", "rev-vdW-DF2": 3.18, "r²SCAN+rVV10": 3.66, "optB88-vdW": 3.1, "RPBE": 4.16, "range": "1.06 eV, 30% of their mean size (0.56 eV without RPBE)", "signs": "agree"}, "in_rev-vdW-DF2": {"bonded": "C to 2 Al and 1 Zr; C to 1 Zr; C to 1 Al", "bonds_to_the_slab_Å": {"C1–Al(s)": [1.97, 1.99], "C1–Zr(s)": [2.44], "C2–Zr(s)": [2.77], "C4–Al(s)": [2.09]}, "own_bonds_Å": {"C1–C2": 1.4, "C2–H3": 1.11, "C2–C4": 1.48, "C4–H5": 1.1, "C4–H6": 1.1}, "bader_charge_e": -2.25, "bader_charges_e": {"C1": -1.56, "C2": -0.13, "H3": -0.01, "C4": -0.56, "H5": 0.01, "H6": 0.01}, "work_function_eV": {"clean": 4.21, "with_it": 4.2}, "d_band_centre_of_the_bonded_atoms_when_clean_eV": 1.24, "largest_move_of_a_slab_atom_Å": 0.22, "poses_and_their_eV_above_it_on_the_structures_mesh": [["C to 2 Al and 1 Zr; C to 1 Zr; C to 1 Al", 0.0], ["C to 2 Al and 1 Zr; C to 1 Zr; C to 1 Al", 0.22]], "structure_Å": "C1 0.00 0.00 0.60; C2 -0.87 0.84 1.31; H3 -1.82 0.41 1.67; C4 -0.62 2.23 1.77; H5 0.45 2.47 1.86; H6 -1.16 2.48 2.69; Zr(s) -0.98 0.87 -1.46; Al(s) 1.75 0.44 -0.17; Al(s) -0.43 -1.78 -0.16; Al(s) -1.39 3.36 0.19"}, "run_times": ["a search for a fragment's poses with the learned potential PET-MAD (90 atoms): 632 s on 16 vCPUs (Intel Xeon).", "relaxations with a learned potential, and not DFT (90 atoms): 23 s on one shared H100.", "rev-vdW-DF2 relaxation of a slab, 3 runs (84 to 90 atoms): 34 to 233 s each on 16 vCPUs (Intel Xeon).", "rev-vdW-DF2 single point on a slab, with a search for lower electronic states, 3 runs (84 to 90 atoms): 63 to 298 s each on 16 vCPUs (AMD EPYC, Intel Xeon).", "r²SCAN+rVV10 single point on a slab, with a search for lower electronic states, 2 runs (84 to 90 atoms): 99 to 227 s each on 16 vCPUs (AMD EPYC, Intel Xeon).", "optB88-vdW single point on a slab, with a search for lower electronic states, 2 runs (84 to 90 atoms): 56 to 87 s each on 16 vCPUs (AMD EPYC, Intel Xeon).", "RPBE single point on a slab, with a search for lower electronic states, 2 runs (84 to 90 atoms): 31 to 46 s each on 16 vCPUs (AMD EPYC).", "rev-vdW-DF2 force constants of an adsorbate by finite differences in the DFT code (90 atoms): 905 s on 16 vCPUs (Intel Xeon)."]}